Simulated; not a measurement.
{"formula": "Hg2As3Br", "space_group": "C2/c", "property": "relaxed structure and formation energy", "method": {"name": "r²SCAN+rVV10", "program": "dft", "known_error": "On compounds with a large volume per atom in our tests, it missed measured formation enthalpies by 0.06 eV per atom and volumes by 1.7% on average. Its competing phases and elements may have used any of our builds. Put on one zero, their energies agreed within 0.13 meV per atom in nine of ten, but about one magnetic run in fifty ended in another state."}, "notes": ["A learned potential took the relaxation's first steps, and DFT finished it. No distortion of lower symmetry was looked for, except any that an order of spins or orbitals brings, so the crystal may be unstable against one.", "The values with spin–orbit coupling rest on a further run, with no atom moved. All the others leave it out.", "The hull is built from a list of measured and predicted phases of these elements, in the same method. Most of those were relaxed by a learned potential and then loosely by DFT, which in a few left the potential's cell as it was.", "A label such as As1 counts that element's sites, in the structure's order.", "Without spin–orbit coupling, a narrow gap in r²SCAN+rVV10 of a compound of Sb, Te, Hg or Tl can be too wide as well as too narrow."], "structure": {"cell": {"a": 8.121, "b": 9.32, "c": 8.171, "beta": 99.25}, "sites": [["Hg", "8f", 0.2213, 0.1321, 0.1538], ["As", "4e", 0, 0.295, 0.25], ["As", "8f", 0.1292, 0.4387, 0.4855], ["Br", "4e", 0, 0.8653, 0.25]], "relaxed_in": "r²SCAN+rVV10", "before_relaxation": {"source": "a calculated one from the Materials Project", "space_group": "C2/c", "cell": {"a": 8.191, "b": 9.393, "c": 8.269, "beta": 98.61}, "sites": [["Hg", "8f", 0.2238, 0.133, 0.1576], ["As", "4e", 0, 0.2958, 0.25], ["As", "8f", 0.1278, 0.4393, 0.4823], ["Br", "4e", 0, 0.865, 0.25]]}}, "values": {"formation_energy_eV_per_atom": -0.208, "energy_above_hull_meV_per_atom": 0, "cohesive_energy_eV_per_atom": 2.23, "band_gap_eV": 1.17, "gap_is_direct": false, "least_direct_gap_eV": 1.44, "density_g_per_cm3": 7.68, "volume_Å3_per_atom": 25.43, "magnetic_order": "none", "formation_energy_with_spin_orbit_eV_per_atom": -0.214, "band_gap_with_spin_orbit_eV": 1.16, "least_direct_gap_with_spin_orbit_eV": 1.43, "dimensions_of_bonding": 3, "is_polar": false, "nearest_neighbours_Å": {"As–As": 2.43, "Hg–As": 2.54, "Hg–Br": 3.15}, "neighbours": {"Hg": "3 As (1 at 2.54, 1 at 2.57 and 1 at 3.07 Å, the nearest two 164° apart), 3 Br (1 at 3.15, 1 at 3.24 and 1 at 3.49 Å) and 1 Hg at 3.43 Å", "As1": "2 As at 2.44 Å and 2 Hg at 2.57 Å", "As2": "2 As at 2.43 and 2.44 Å and 2 Hg at 2.54 and 3.07 Å", "Br": "6 Hg (2 at 3.15, 2 at 3.24 and 2 at 3.49 Å)"}, "lowest_mixture_of_other_formulas": [{"formula": "Hg15As8Br12", "space_group": "P2_1/c", "share_of_atoms": 0.486, "formation_energy_eV_per_atom": -0.362, "structure_is_by_analogy": true}, {"formula": "As", "share_of_atoms": 0.389}, {"formula": "Hg", "share_of_atoms": 0.125}], "energy_above_that_mixture_meV_per_atom": -32}, "notes_on_the_results": {"notes": ["Through its 3 As and 3 Br, Hg shares edges with 5 Hg, and corners with 8 Hg (Hg–Br–Hg 93 to 179°).", "The formation energy is relative to solid Hg, grey As and solid Br₂.", "Learned potentials relaxed some other structures of this formula and put them higher, and DFT didn't calculate them, so one may still be lower. The nearest is in space group Pbcn, and is estimated to lie about 15 meV per atom higher.", "The relaxed crystal is itself among the listed phases, one from the Materials Project, and the Materials Project or the COD lists a sample in its space group.", "No moments survive from a start with parallel spins.", "The band gap is indirect, from a point near k = (0.07, 0.94, 0.32) to a point near k = (0, 0.56, 0). The least direct gap lies at a point near k = (0.57, 0, 0.34). Here k is in the reciprocal axes of the conventional cell."]}, "run_times": {"relaxation_and_ground_state": ["r²SCAN+rVV10 single point, 2 runs (12 atoms): 11 s (24 k-points) and 19 s (32 k-points, spin-polarised) on 4 vCPUs (AMD EPYC).", "r²SCAN+rVV10 relaxation, 2 runs (12 atoms): 16 s (147 k-points, 4 steps) and 17 s (32 k-points, 10 steps) on 16 vCPUs (AMD EPYC).", "r²SCAN+rVV10 single point with band energies, 3 runs (12 atoms, 32 k-points): from 9 s (bands at 55 k-points) to 10 s (bands at 72 k-points) on 16 vCPUs (AMD EPYC), summing to 29 s.", "r²SCAN+rVV10+SOC single point with band energies (12 atoms, 24 k-points, bands at 12 k-points): 11 s on 16 vCPUs (AMD EPYC).", "Together these used 21 vCPU-minutes."]}}